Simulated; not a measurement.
{"formula": "Hf4Mn3Ir", "space_group": "Pmmm", "property": "relaxed structure and formation energy", "method": {"name": "r²SCAN", "program": "our DFT code", "known_error": "On magnetic metals in our tests, it missed measured formation enthalpies by 0.08 eV per atom and volumes by 2% on average. Its competing phases and elements may have used any of our builds. Put on one zero, their energies agreed within 0.13 meV per atom in nine of ten, but about one magnetic run in fifty ended in another state."}, "notes": ["A learned potential took the relaxation's first steps, and DFT finished it. No distortion of lower symmetry was looked for, except any that an order of spins or orbitals brings, so the crystal may be unstable against one.", "The values with spin–orbit coupling rest on a further run, with no atom moved and the spins started along c. All the others leave it out. In our tests on six compounds, our DFT code and VASP differed by 0.01 eV per atom on average in the coupling's effect on the formation energy.", "The hull is built from a list of measured and predicted phases of these elements, in the same method. Most of those were relaxed by a learned potential and then loosely by DFT, which in a few left the potential's cell as it was.", "In our tests the cohesive energies of 22 transition metals missed by 0.4 eV per atom on average, and a compound carries its elements' errors in proportion.", "The states at the Fermi level are averaged over about 0.1 eV.", "A label such as Hf1 counts that element's sites, in the structure's order.", "The formation energy is relative to hcp Hf, antiferromagnetic δ-Mn (lower in r²SCAN than its usual form) and fcc Ir.", "Our list of phases has no other structure of this formula, so none was compared.", "r²SCAN can give a metal moments that are too large, or that the real one lacks, and can choose the wrong order.", "r²SCAN's large moments on Mn made several metals' volumes over 5% too large in our tests."], "values": {"formation_energy_eV_per_atom": -0.283, "energy_above_hull_meV_per_atom": 129, "cohesive_energy_eV_per_atom": 5.57, "band_gap_eV": 0.0, "states_at_fermi_level_per_eV_per_atom": 1.08, "unenhanced_sommerfeld_coefficient_mJ_per_K2_per_mol_of_atoms": 2.55, "density_g_per_cm3": 12.71, "volume_Å3_per_atom": 17.49, "magnetic_order": "ferromagnetic", "kind_of_order_is_decided_in_this_method": true, "net_moment_μB_per_formula_unit": 6.54, "formation_energy_with_spin_orbit_eV_per_atom": -0.295, "band_gap_with_spin_orbit_eV": 0.0, "states_at_fermi_level_with_spin_orbit_per_eV_per_atom": 1.07, "dimensions_of_bonding": 3, "is_polar": false, "nearest_neighbours_Å": {"Hf–Ir": 2.82, "Hf–Mn": 2.82}, "neighbours": {"Hf1": "8 Mn at 2.82 Å and 6 Hf (2 at 3.21 and 4 at 3.31 Å)", "Hf2": "4 Ir at 2.82 Å, 4 Mn at 2.86 Å and 6 Hf (2 at 3.21 and 4 at 3.29 Å)", "Hf3": "6 Mn (4 at 2.82 and 2 at 2.85 Å), 2 Ir at 2.83 Å and 6 Hf (2 at 3.21, 2 at 3.29 and 2 at 3.31 Å)", "Mn1": "8 Hf (4 at 2.82 and 4 at 2.85 Å) and 6 Mn (2 at 3.21 and 4 at 3.28 Å)", "Mn2": "8 Hf (6 at 2.82 and 2 at 2.86 Å), 4 Mn (2 at 3.21 and 2 at 3.28 Å) and 2 Ir at 3.32 Å", "Ir": "8 Hf (4 at 2.82 and 4 at 2.83 Å), 2 Ir at 3.21 Å and 4 Mn at 3.32 Å"}, "lowest_mixture_of_other_formulas": [{"formula": "HfMn2", "space_group": "P6_3/mmc", "share_of_atoms": 0.562, "formation_energy_eV_per_atom": -0.192, "structure_is_from": "the Materials Project"}, {"formula": "Hf2Ir", "space_group": "Pnma", "share_of_atoms": 0.375, "formation_energy_eV_per_atom": -0.812, "structure_is_from": "OQMD"}, {"formula": "Hf", "share_of_atoms": 0.062}], "energy_above_that_mixture_meV_per_atom": 129}, "structure": {"cell": {"a": 3.212, "b": 4.645, "c": 9.378}, "sites": [["Hf", "1a", 0, 0, 0], ["Hf", "1c", 0, 0, 0.5], ["Hf", "2r", 0, 0.5, 0.2514], ["Mn", "1f", 0.5, 0.5, 0], ["Mn", "2s", 0.5, 0, 0.2474], ["Ir", "1h", 0.5, 0.5, 0.5]], "relaxed_in": "r²SCAN", "before_relaxation": {"source": "a calculated one from the Alexandria database", "space_group": "Pmmm", "cell": {"a": 3.203, "b": 4.531, "c": 8.964}, "sites": [["Hf", "1a", 0, 0, 0], ["Hf", "1c", 0, 0, 0.5], ["Hf", "2r", 0, 0.5, 0.2415], ["Mn", "1f", 0.5, 0.5, 0], ["Mn", "2s", 0.5, 0, 0.2494], ["Ir", "1h", 0.5, 0.5, 0.5]]}}, "run_times": {"relaxation_and_ground_state": ["The learned potential PET-OMat, first guess at the structure, which DFT may not use (8 atoms): 12 s on 4 vCPUs (Intel Xeon).", "Our DFT code, r²SCAN single point, 12 runs: from 11 s (8 atoms, 240 k-points, light settings) to 63 s (8 atoms, 216 k-points, spin-polarised, light settings) on 4 vCPUs (Intel Xeon), summing to 5.6 min.", "Our DFT code, r²SCAN single point, 15 runs (spin-polarised): from 20 s (16 atoms, 120 k-points, light settings) to 1.9 min (16 atoms, 352 k-points) on 16 vCPUs (Intel Xeon), summing to 9.8 min.", "Our DFT code, r²SCAN relaxation, 5 runs (spin-polarised): from 28 s (8 atoms, 288 k-points, 7 steps) to 98 s (16 atoms, 144 k-points, 10 steps) on 16 vCPUs (Intel Xeon), summing to 4.8 min.", "Our DFT code, r²SCAN single point, 10 runs (16 atoms, spin-polarised, light settings): from 90 s (126 k-points) to 8.4 min (120 k-points) on 16 vCPUs, summing to 44 min.", "Our DFT code, r²SCAN single point, 7 runs (8 atoms, spin-polarised, light settings): from 68 s (216 k-points) to 99 s (240 k-points) on 4 vCPUs (Intel Xeon), summing to 9.9 min.", "Our DFT code, r²SCAN relaxation (16 atoms, 160 k-points, spin-polarised, 7 steps): 6.8 min on 16 vCPUs (Intel Xeon).", "Our DFT code, r²SCAN single point with band energies (8 atoms, 616 k-points, bands at 269 k-points, spin-polarised): 35 s on 16 vCPUs (Intel Xeon).", "Our DFT code, r²SCAN single point with density of states (8 atoms, 150 k-points, 1,200-point k-mesh for the density of states, spin-polarised): 24 s on 16 vCPUs (Intel Xeon).", "Our DFT code, r²SCAN+SOC single point with density of states (8 atoms, 150 k-points, 1,200-point k-mesh for the density of states): 94 s on 16 vCPUs (Intel Xeon).", "Together these used 19 vCPU-hours."]}}